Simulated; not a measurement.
{"formula": "KCaTbBr6", "space_group": "P-31c", "property": "effective masses", "method": {"name": "r²SCAN+rVV10 without spin–orbit coupling or phonons, as the bare bands' conductivity masses, averaged over each edge's carriers at 300 K", "program": "Our DFT code and BoltzTraP2 26.3.1"}, "notes": ["A carrier's mass is the harmonic mean over directions.", "The distance to the next band is the least at one k-point, among the states within 0.1 eV of the edge.", "Real 4f levels, which are left out, can lie within the gap, and then take the place of a band edge.", "Coordinates of k are in the reciprocal axes of the conventional cell.", "The remaining notes are on the crystal's structure and ground state.", "Tb is calculated as trivalent, with its 4f electrons held in the core, so their moment and levels are left out. Its PAW file is pslibrary's, regenerated with an added f projector that was set by agreement with VASP.", "The gap in r²SCAN+rVV10 is usually too narrow, but the 4f levels that are left out, above all Pr's and Tb's, can really lie inside a wide gap, and make the real one narrower still."], "caution": "Some of these results are doubtful; see the notes after them.", "structure": {"cell": {"a": 7.353, "c": 13.61}, "sites": [["K", "2b", 0, 0, 0], ["Ca", "2c", "1/3", "2/3", 0.25], ["Tb", "2d", "2/3", "1/3", 0.25], ["Br", "12i", 0.0078, 0.3714, 0.6309]], "relaxed_in": "r²SCAN+rVV10", "starting_structure": "a calculated one from the Alexandria database"}, "values": {"electron_mass_mₑ": 4.0, "electron_masses_by_direction_mₑ": {"in the ab plane": 3.1, "along c": 10}, "electron_density_of_states_mass_mₑ": 7.0, "effective_density_of_conduction_states_at_300_K_per_cm3": 4.6e+20, "conduction_bottom_at": "M", "distance_to_the_next_conduction_band_eV": 0.0, "hole_mass_mₑ": 3.2, "hole_masses_by_direction_mₑ": {"in the ab plane": 14, "along c": 1.3}, "hole_density_of_states_mass_mₑ": 8.0, "effective_density_of_valence_states_at_300_K_per_cm3": 5.7e+20, "valence_top_at": "near k = (0.2, 0, 0)", "distance_to_the_next_valence_band_eV": 0.0}, "ground_state": {"method": "r²SCAN+rVV10", "program": "our DFT code", "energy_above_hull_meV_per_atom": 16, "magnetic_order_without_4f_moments": "none"}, "notes_on_the_results": {"on_the_method": {"known_error": "We have no test on bands as narrow as its electrons' and holes', whose masses depend strongly on the functional, and whose real carriers often hop as small polarons."}}, "run_times": {"this_property": ["Our DFT code, r²SCAN+rVV10 single point with band energies, 6 runs (18 atoms, 18 k-points): from 9 s (bands at 17 k-points) to 49 s (bands at 320 k-points) on 16 vCPUs (Intel Xeon), summing to 2.8 min.", "Our DFT code, r²SCAN+rVV10 single point with band energies (18 atoms, 18 k-points, bands at 1 k-point): 20 s on 4 vCPUs (Intel Xeon).", "BoltzTraP2, band interpolation and Boltzmann transport (18 atoms, 16 bands, 365 irreducible k-points): 15 s on 4 vCPUs (AMD EPYC).", "Together these used 47 vCPU-minutes."]}}